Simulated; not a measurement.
{"formula": "CrPt5", "space_group": "P-62m", "property": "plasma frequency and Fermi velocity", "method": {"name": "r²SCAN", "program": "The DFT code and BoltzTraP2 26.3.1", "known_error": "In our tests on 28 metals, its plasma frequencies missed the measured ones by 13% in the median and were mostly too high, most of all in the magnets Fe and FeSn, at 1.7 and 2.6 times the measured."}, "notes": ["BoltzTraP2 interpolated the bands from 4065 irreducible k-points. The sums over the Fermi surface are at 300 K, without spin–orbit coupling. The plasma frequency is Drude's, unscreened. All electrons are taken to have one mean free path λ, which isn't calculated. Correlations that make electrons heavier are left out.", "These are the figures of the magnetic order that is given, and can change much with that order.", "The remaining notes are on the crystal's structure and ground state.", "r²SCAN puts the magnetic metals Cr, Fe and Co too low in energy beside many of their compounds, so one that has been made can seem unstable, most of all where that element is among its competing phases.", "r²SCAN can give a metal moments that are too large, or that the real one lacks, and can choose the wrong order."], "structure": {"cell": {"a": 4.755, "c": 4.631}, "sites": [["Cr", "1a", 0, 0, 0], ["Pt", "2c", "1/3", "2/3", 0], ["Pt", "3g", 0.3345, 0, 0.5]], "relaxed_in": "r²SCAN", "starting_structure": "a calculated one from the Alexandria database"}, "values": {"plasma_frequency_eV": 4.83, "rms_fermi_velocity_1e5_m_per_s": 3.42, "resistivity_times_mean_free_path_1e-16_ohm_m2": 8.13, "lowest_plasma_frequency_eV": 3.71, "highest_plasma_frequency_eV": 5.3, "resistivity_times_mean_free_path_along_best_axis_1e-16_ohm_m2": 7.07, "resistivity_times_mean_free_path_along_worst_axis_1e-16_ohm_m2": 11.6}, "ground_state": {"method": "r²SCAN", "program": "dft", "energy_above_hull_meV_per_atom": 91, "magnetic_order": "antiferromagnetic"}, "notes_on_the_results": {"notes": ["The plasma frequency is 5.30 eV in the ab plane and 3.71 along c, with a root mean square of 4.83. On their own k-mesh, these sums have 1.16 states per eV and atom at the Fermi level.", "The resistivity times λ is 7.07 × 10⁻¹⁶ Ω m² in the ab plane and 11.6 along c, with a harmonic mean of 8.13.", "The remaining notes are on the crystal's structure and ground state.", "The crystal lies 91 meV per atom above another structure of this formula, one from Alexandria in space group Cmmm."]}, "run_times": {"this_property": ["r²SCAN single point with band energies, 24 runs (12 atoms, 726 k-points, spin-polarised): from 13 s (bands at 42 k-points) to 3.1 min (bands at 406 k-points) on 16 vCPUs, summing to 36 min.", "BoltzTraP2, band interpolation and Boltzmann transport, 5 runs (12 atoms): from 6 s (30 bands, 42 irreducible k-points) to 30 s (30 bands, 1,540 irreducible k-points) on 4 vCPUs (AMD EPYC), summing to 64 s.", "BoltzTraP2, band interpolation and Boltzmann transport (12 atoms, 30 bands, 4,065 irreducible k-points): 1.8 min on 32 vCPUs (AMD EPYC).", "Together these used 11 vCPU-hours."]}}